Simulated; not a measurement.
{"formula": "NaMnInCl4", "space_group": "P2_1/m", "property": "magnetic ground state among collinear orders", "method": {"name": "r²SCAN+U+rVV10 (U = 1.7 eV on Mn)", "program": "dft", "known_error": "On oxides and halides with a U in our tests, it told rightly whether a magnet has a net moment or is an antiferromagnet in 158 of 184, missed measured ordered moments by 0.3 μB on average, and gave an order to 10 of 11 that really have none. Its competing phases and elements may have used any of our builds. Put on one zero, their energies agreed within 0.13 meV per atom in nine of ten, but about one magnetic run in fifty ended in another state."}, "notes": ["The moments are spins alone, and a site's is that within a sphere whose radius is about 0.4 of its atom's shortest bond.", "A label such as Cl1 counts that element's sites, in the structure's order.", "In our tests on five chlorides and bromides, the gap in r²SCAN with a U was up to 1.5 eV too narrow."], "caution": "Some of these results are doubtful; see the notes after them.", "values": {"magnetic_order": "antiferromagnetic", "kind_of_order_is_decided_in_this_method": true, "net_moment_μB_per_formula_unit": 0.0, "site_moments_μB": {"Mn": [4.3, -4.3], "Cl1": [0.03, -0.03], "Cl2": [0.03, -0.03], "Cl3": [0.04, -0.04]}, "list_of_orders": [{"order": "the ground state's order (spins opposed in all of the Mn–Mn pairs at 5.20 Å, none at 6.08 Å, none at 6.43 Å and all at 6.75 Å)", "energy_meV_per_magnetic_atom": -1.3}, {"order": "spins opposed in half of the Mn–Mn pairs at 5.20 Å, half at 6.08 Å, half at 6.43 Å and all at 6.75 Å", "energy_meV_per_magnetic_atom": -1.2}, {"order": "spins opposed in all of the Mn–Mn pairs at 5.20 Å, none at 6.08 Å, all at 6.43 Å and all at 6.75 Å", "energy_meV_per_magnetic_atom": -1.1}, {"order": "spins opposed in half of the Mn–Mn pairs at 5.20 Å, half at 6.08 Å, half at 6.43 Å and none at 6.75 Å", "energy_meV_per_magnetic_atom": -1.1}, {"order": "parallel spins", "energy_meV_per_magnetic_atom": 0}]}, "structure": {"cell": {"a": 6.75, "b": 6.928, "c": 8.423, "beta": 107.62}, "sites": [["Na", "2e", 0.2145, 0.25, 0.0572], ["Mn", "2e", 0.7622, 0.25, 0.1769], ["In", "2e", 0.2407, 0.25, 0.5594], ["Cl", "2e", 0.5282, 0.25, 0.9056], ["Cl", "2e", 0.5661, 0.25, 0.3644], ["Cl", "4f", -0.0046, 0.494, 0.7816]], "relaxed_in": "r²SCAN+U+rVV10 (U = 1.7 eV on Mn)", "starting_structure": "a calculated one from the Alexandria database"}, "ground_state": {"method": "r²SCAN+U+rVV10", "program": "dft", "energy_above_hull_meV_per_atom": 86}, "notes_on_the_results": {"notes": ["By their coarse meshes of k-points, the list's energies can be several meV off.", "Spins are opposed in all of the Mn–Mn pairs at 5.20 Å and in none at 6.08 Å. The spins form (100) layers 3.1 to 3.4 Å apart, two up and two down.", "This is the lowest state found from ten collinear starts. The list's distances and energies, per Mn, are from rougher runs with fewer k-points, on the structure relaxed from parallel spins. With the full k-points, and relaxed only where that promised a gain, this state lies 1.3 meV per Mn below parallel spins. Relaxing this order promised next to no gain, so its structure is the one to which the parallel start relaxed. The list leaves out further states, from −1.0 up."]}}